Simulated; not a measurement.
{"formula": "Mg3IrBi", "space_group": "Pmma", "property": "plasma frequency and Fermi velocity", "method": {"name": "r²SCAN", "program": "The DFT code and BoltzTraP2 26.3.1", "known_error": "In our tests on 28 metals, its plasma frequencies missed the measured ones by 13% in the median and were mostly too high, most of all in the magnets Fe and FeSn, at 1.7 and 2.6 times the measured."}, "notes": ["BoltzTraP2 interpolated the bands from 15960 irreducible k-points. The sums over the Fermi surface are at 300 K, without spin–orbit coupling. The plasma frequency is Drude's, unscreened. All electrons are taken to have one mean free path λ, which isn't calculated. Correlations that make electrons heavier are left out."], "structure": {"cell": {"a": 8.71, "b": 3.104, "c": 8.022}, "sites": [["Mg", "2e", 0.25, 0, 0.0362], ["Mg", "4i", 0.0305, 0, 0.7316], ["Ir", "2b", 0, 0.5, 0], ["Bi", "2f", 0.25, 0.5, 0.4752]], "relaxed_in": "r²SCAN", "starting_structure": "a calculated one from the Alexandria database"}, "values": {"plasma_frequency_eV": 5.14, "rms_fermi_velocity_1e5_m_per_s": 8.86, "resistivity_times_mean_free_path_1e-16_ohm_m2": 17.7, "lowest_plasma_frequency_eV": 4.02, "highest_plasma_frequency_eV": 6.51, "resistivity_times_mean_free_path_along_best_axis_1e-16_ohm_m2": 12.7, "resistivity_times_mean_free_path_along_worst_axis_1e-16_ohm_m2": 25.0}, "ground_state": {"method": "r²SCAN", "program": "dft", "energy_above_hull_meV_per_atom": 98, "magnetic_order": "none"}, "notes_on_the_results": {"notes": ["The plasma frequency is 6.51 eV along b, 4.53 along a and 4.02 along c, with a root mean square of 5.14. On their own k-mesh, these sums have 0.28 states per eV and atom at the Fermi level.", "The resistivity times λ is 12.7 × 10⁻¹⁶ Ω m² along b, 19.7 along a and 25.0 along c, with a harmonic mean of 17.7."]}, "run_times": {"this_property": ["r²SCAN single point with band energies, 25 runs (10 atoms, 216 k-points): from 10 s (bands at 180 k-points) to 41 s (bands at 1,947 k-points) on 16 vCPUs (AMD EPYC), summing to 11 min.", "BoltzTraP2, band interpolation and Boltzmann transport, 5 runs (10 atoms): from 7 s (4 bands, 78 irreducible k-points) to 67 s (5 bands, 2,856 irreducible k-points) on 4 vCPUs (AMD EPYC), summing to 1.9 min.", "BoltzTraP2, band interpolation and Boltzmann transport, 2 runs (10 atoms, 5 bands): 5.9 min (7,788 irreducible k-points) and 19 min (15,960 irreducible k-points) on 32 vCPUs.", "Together these used 16 vCPU-hours."]}}